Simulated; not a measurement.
{"property": "formation energy and charge levels of a defect in a 2D semiconductor or insulator", "host": "monolayer InSe (GaSe type)", "formula": "InSe", "defect": "Si on a site of In beside O on a site of Se", "symbol": "Si_In–O_Se", "series": ["Atoms on a site of In, beside O on a site of Se, in monolayer InSe, with what is put in changing", "Monolayers with Si on the site of a cation beside O on the site of an anion, with the host changing"], "method": "Plane-wave PAW DFT in our DFT code, on a free-standing monolayer that repeats only in its plane, with no symmetry and no vibrations. r²SCAN+rVV10 made 70 rough relaxations in a cell of 36 sites at one k-point, from different sites, remade bonds, random moves and net spins, and from the lowest neutral shapes among 120 relaxations in a learned potential. The search had no starts from the learned potential PET-MAD. In 3,051 other cases its starts gave a neutral form over 0.1 eV (4% of a typical gap) below the other first starts' in 1.0%, and such a form of another defect in 2.4%. That test covered only neutral states. r²SCAN+rVV10 relaxed the lowest few at each charge in the main cell of 144 sites at Γ, and HSE06, which has no dispersion here, relaxed the lowest few of those, and each charge's shape at the next. r²SCAN+rVV10 also tried HSE06's lowest. rev-vdW-DF2 relaxed only r²SCAN+rVV10's lowest, or failing that HSE06's. Each of these three functionals has its own lattice, which is held. Forces were brought under 0.025 eV/Å. The charges from −2 to +2 were tried. The screened hybrid is a single point on HSE06's structure. It is r²SCAN with a share of exact exchange that follows the sheet's calculated screening, from 14% at short range to 100% at long range. Spin–orbit coupling is only in the values that name it, which are single points with any moment along the normal. Each listed charge's lowest state in the main cell was tested by our DFT code's search for lower electronic states. A charged cell is corrected to a lone defect by our own form of the dielectric-slab correction (after Komsa and others, Phys. Rev. X 4, 031044), with r²SCAN+rVV10's static polarisabilities and the far atoms' potentials.", "lab_check_and_known_error": "This kind missed its lab check for levels, sites and ionisation energies, and passed it for the type of doping. The levels were measured by tunnelling in Mo and W dichalcogenides on substrates, while these sheets are free, and are themselves uncertain by 0.1 to 0.35 eV. With spin–orbit shifts added, HSE06's one-electron levels missed 21 measured depths by 0.30 eV on average (14% of the gap, against a mark of 10%), mostly by being shallower, and ordered 87% of clearly different pairs rightly. Its charge transition levels missed 12 by 0.29 eV (15%), the screened hybrid's by 0.27 (14%), and both ordered only 55% rightly. HSE06 had the measured type of doping in 24 of 26 cases, and the site, shape or spin in 10 of 14, some of them measured on thicker crystals, and two hosts' ionisation energies missed by 3% on average. Before doubtful measurements were set aside those were 25 of 29, 10 of 15 and, for three hosts, 6%. No formation energy was checked against a measurement. In r²SCAN+rVV10, and mostly in Mo and W dichalcogenides, a cell about twice as large moved formation energies and levels by 0.02 eV on average (under 1% of the mean energy or gap), though a shallow carrier's can move by 0.2. In that functional VASP repeated 49 formation energies to 0.02 eV on average (0.7% of their mean size), and 99 levels to under 0.01 eV (0.3% of the gap). In 59 cases from across this kind, a search with three times the starts found an HSE06 state that was over 0.1 eV lower (4% of a typical gap) at 10 of 195 charges, by up to 0.85 eV, though at none in a Mo or W dichalcogenide.", "definitions": "A defect counts as named while its guests stay near their sites and no other atom leaves its own by most of a bond. Other defects of the same atoms, such as swaps, weren't searched in full. Charge transition levels are thermodynamic, between the lowest shapes and spins found at each charge, and include the weakly screened energy of charging a sheet in vacuum. Of the band gaps, only the screened hybrid's and G₀W₀'s have that energy too, so a level just beyond another method's edge (a negative depth) can be inside a free sheet's gap. The screened hybrid's depths can be a few tenths of an eV too large, as its gap is mostly wider than G₀W₀'s and lacks spin–orbit coupling. A substrate or a dielectric would narrow the gap, and make donors and acceptors shallower. A carrier spreads over the cell if its mean weight on the outer half of the atoms is over 60% of that on all. A charge that is only such a carrier isn't counted, and a method that doesn't hold a charge has no value for its levels. A defect that is positive at mid-gap acts as a donor, and one that is negative as an acceptor, while a neutral one may still be a deep trap. There two charges are given where a level lies within 0.1 eV, and a neutral defect's spread carrier counts as given up. The screening length is 2π times the in-plane polarisability. One-electron levels are Kohn–Sham eigenvalues above that method's valence band, aligned by the far atoms with no charge correction. They're among the ten bands on either side of the last filled one, less those that spread over the cell. Without spin or spin–orbit coupling each holds two electrons. HSE06's solid reservoirs have r²SCAN+rVV10's cells, which are scaled to its own minimum unless they hold layers, chains or molecules. In a limit that is rich in one of the host's elements, the monolayer sets the other's, and no further compound is considered. A method in which the monolayer is unstable against its elements has no such limits. Heights count from the bent sheet, and nearest atoms are in Å from the defect's middle, with z along the normal. Moments are Hirshfeld's. A small v is a vacancy.", "notes": ["Si_In–O_Se(0) is counted, in r²SCAN+rVV10 and the runs that start from it, with another shape. There: One Si lies 0.09 Å sideways from a site of In, with 1 O at 1.62 Å, 2 Se at 2.36 Å and 1 In at 2.64 Å. One O lies 0.87 Å inwards and 0.67 Å sideways from a site of Se, with 1 Si at 1.62 Å and 2 In at 2.40 Å. The two sites are 2.65 Å apart. Of the host's atoms, these have drawn together: In–In from 4.01 to 3.22 Å. The Si and the O are 1.62 Å apart.", "Si_In–O_Se(0) ended with another shape in rev-vdW-DF2 than it started with.", "At the charge +2, r²SCAN+rVV10 didn't hold a further hole at the defect.", "At the charge -2, r²SCAN+rVV10 didn't hold a further electron at the defect."], "host_values": {"lattice_constants_Å": {"HSE06": [4.039], "r²SCAN+rVV10": [4.007], "rev-vdW-DF2": [4.049]}, "bonds_in_HSE06_Å": {"In–Se": [2.65], "In–In": [2.8]}, "band_gap_eV": {"HSE06": 2.27, "screened hybrid": 3.18, "r²SCAN+rVV10": 2.07, "rev-vdW-DF2": 1.46, "r²SCAN+rVV10 with spin–orbit coupling": 2.05, "G₀W₀ from r²SCAN, on HSE06's structure": 3.02}, "valence_band_from_the_vacuum_eV": {"HSE06": -6.43, "screened hybrid": -6.95, "r²SCAN+rVV10": -6.27, "rev-vdW-DF2": -6.16, "r²SCAN+rVV10 with spin–orbit coupling": -6.24}, "static_screening_length_in_r²SCAN+rVV10_Å": 40.1, "carriers_trapped_by_the_perfect_sheet": {"about": "In the same cells and methods, the sheet with no defect was searched for a pair of holes or of electrons that traps itself, from joined atoms and broken bonds, and in HSE06 for a single carrier, from a few distortions. A positive depth means that they are lower trapped than in the band, and a negative one that the state is metastable. No barrier to trapping was calculated, and none of this was checked against a measurement.", "states": [{"carriers": "a hole", "structure_in_HSE06": "No bond is made or broken. The largest moment is 0.09 μB, on Se.", "transition": "(+1/0)", "above_the_valence_band_eV": {"HSE06": -0.24, "screened hybrid": 0.2}}, {"carriers": "two holes", "structure_in_HSE06": "One In lies 1.09 Å outwards from a site of In, with 3 Se at 2.52 Å. One In lies 1.09 Å outwards from a site of In, with 3 Se at 2.52 Å. Those two sites are 2.80 Å apart, one above the other.", "transition": "(+2/0)", "above_the_valence_band_eV": {"HSE06": -0.41, "screened hybrid": -0.05, "r²SCAN+rVV10": -0.74}}]}, "formation_energy_eV_per_formula_unit": {"HSE06": -1.29, "r²SCAN+rVV10": -1.2, "rev-vdW-DF2": -0.89}}, "formation_energy_when_neutral_eV": {"caution": "Some of these results are doubtful; see the notes after them.", "from diamond-structure Si, O₂ gas, solid In (I4/mmm) and solid Se (P3_121)": {"HSE06": 0.17, "r²SCAN+rVV10": -0.18, "rev-vdW-DF2": -0.69}, "on the two limits": "They are lower bounds, since a guest's own compounds with the host's elements may form first, which can raise them by several eV.", "In-rich, with Si from diamond-structure Si and O from O₂ gas": {"HSE06": -1.12, "r²SCAN+rVV10": -1.38, "rev-vdW-DF2": -1.58}, "Se-rich, with Si from diamond-structure Si and O from O₂ gas": {"HSE06": -1.12, "r²SCAN+rVV10": -1.38, "rev-vdW-DF2": -1.58}, "notes_on_the_results": {"caution": ["In rev-vdW-DF2 a carrier spreads over the cell, unlike in HSE06. At the charge 0, r²SCAN+rVV10 has another shape or spin than HSE06, and rev-vdW-DF2 starts from that."]}}, "energy_to_part_it_into_its_two_neutral_defects_eV": {"HSE06": 0.99, "r²SCAN+rVV10": 0.99, "rev-vdW-DF2": 0.78}, "charge_with_the_Fermi_level_at_mid_gap": {"HSE06": "+1", "screened hybrid": "+1", "r²SCAN+rVV10": "+1", "rev-vdW-DF2": "+1"}, "charges_stable_within_the_gap": {"HSE06": [1, 0, -1], "screened hybrid": [1, 0, -1]}, "charge_transition_levels": [{"transition": "(+1/0)", "caution": "Some of these results are doubtful; see the notes after them.", "from_the_vacuum_eV": {"HSE06": -4.88, "screened hybrid": -4.96, "r²SCAN+rVV10": -4.92, "rev-vdW-DF2": -5.17, "r²SCAN+rVV10 with spin–orbit coupling": -4.92}, "above_the_valence_band_eV": {"HSE06": 1.56, "screened hybrid": 1.98, "r²SCAN+rVV10": 1.34, "rev-vdW-DF2": 0.99, "r²SCAN+rVV10 with spin–orbit coupling": 1.32}, "below_the_conduction_band_eV": {"HSE06": 0.71, "screened hybrid": 1.2, "r²SCAN+rVV10": 0.73, "rev-vdW-DF2": 0.48, "r²SCAN+rVV10 with spin–orbit coupling": 0.73}, "notes_on_the_results": {"caution": ["In rev-vdW-DF2 a carrier spreads over the cell, unlike in HSE06. At the charge 0, r²SCAN+rVV10 has another shape or spin than HSE06, and rev-vdW-DF2 starts from that."]}}, {"transition": "(0/-1)", "caution": "Some of these results are doubtful; see the notes after them.", "from_the_vacuum_eV": {"HSE06": -4.56, "screened hybrid": -4.62, "r²SCAN+rVV10": -4.54, "rev-vdW-DF2": -4.63, "r²SCAN+rVV10 with spin–orbit coupling": -4.53}, "above_the_valence_band_eV": {"HSE06": 1.88, "screened hybrid": 2.33, "r²SCAN+rVV10": 1.73, "rev-vdW-DF2": 1.53, "r²SCAN+rVV10 with spin–orbit coupling": 1.71}, "below_the_conduction_band_eV": {"HSE06": 0.39, "screened hybrid": 0.85, "r²SCAN+rVV10": 0.34, "rev-vdW-DF2": -0.06, "r²SCAN+rVV10 with spin–orbit coupling": 0.34}, "notes_on_the_results": {"caution": ["In rev-vdW-DF2 a carrier spreads over the cell, unlike in HSE06. At the charge 0, r²SCAN+rVV10 has another shape or spin than HSE06, and rev-vdW-DF2 starts from that."]}}], "agreement_of_the_methods": "HSE06, r²SCAN+rVV10 and rev-vdW-DF2 disagree on the sign of the formation energy from the elements, and span 0.86 eV, or 125% of the largest. HSE06, screened hybrid, r²SCAN+rVV10 and rev-vdW-DF2 agree on its charge at mid-gap. From the vacuum, the 4 functionals' (+1/0) levels span 0.29 eV, or 13% of HSE06's gap. From the vacuum, the 4 functionals' (0/-1) levels span 0.09 eV, or 4% of HSE06's gap.", "states": [{"charge": 1, "method": "HSE06", "net_spin_μB": 0, "structure": "One Si lies 0.07 Å inwards and 0.33 Å sideways from a site of In, with 1 O at 1.64 Å, 2 Se at 2.37 Å and 1 In at 2.64 Å. One O lies 0.94 Å inwards and 0.41 Å sideways from a site of Se, with 1 Si at 1.64 Å and 2 In at 2.40 Å. Around a taken site of In, Se–Se has closed from 4.04 to 3.47 Å. The two sites are 2.65 Å apart. The sheet bends by 0.2 Å across the cell. The Si and the O are 1.64 Å apart.", "Bader_charges_e": ["Si +1.80", "O -1.54"], "one_electron_levels_in_the_gap_eV": {"HSE06": ["2.05: empty, 49% on Se, 46% on In"], "r²SCAN+rVV10 with spin–orbit coupling": ["1.78 (×2): empty"]}, "charge_correction_eV": 0.67, "nearest_atoms": ["Si 0.00 -0.80 1.17", "O 0.00 0.80 1.55", "Se -1.73 -1.98 2.27", "Se 1.73 -1.98 2.27", "In 1.91 2.19 1.16", "In -1.91 2.19 1.16", "In 0.00 -1.10 -1.46", "Se 1.93 4.49 2.52", "Se -1.93 4.49 2.52", "Se 3.91 1.20 2.55", "Se -3.92 1.20 2.55", "In -1.94 -4.56 1.27", "In 1.94 -4.56 1.27", "In 4.05 -1.06 1.23", "In -4.05 -1.06 1.22", "In 1.99 2.33 -1.64", "In -1.99 2.33 -1.65"]}, {"charge": 0, "method": "HSE06", "net_spin_μB": 1, "structure": "One Si lies 0.15 Å sideways from a site of In, with 1 O at 1.60 Å, 2 Se at 2.35 and 2.37 Å and 1 In at 2.64 Å. One O lies 0.85 Å inwards and 0.77 Å sideways from a site of Se, with 1 Si at 1.60 Å and 1 In at 2.22 Å. From it, that site's other neighbours are 1 In at 2.80 Å. Around a taken site of In, Se–Se has closed from 4.04 to 3.55 Å. Around a taken site of Se, In–In has closed from 4.04 to 3.39 Å. The two sites are 2.64 Å apart. The Si and the O are 1.59 Å apart.", "largest_moments_μB": ["In 0.28", "In 0.11", "In 0.10", "Se 0.06", "Se 0.06", "O 0.05"], "Bader_charges_e": ["Si +1.85", "O -1.56"], "one_electron_levels_in_the_gap_eV": {"HSE06": ["1.30: up, filled, 58% on In, 35% on Se, 6% on O", "2.01: down, empty, 52% on In, 43% on Se"], "r²SCAN+rVV10 with spin–orbit coupling": ["0.04: filled", "1.21: filled", "1.68: empty"]}, "nearest_atoms": ["Si -0.06 -0.76 1.26", "O 0.06 0.76 1.72", "Se -1.90 -1.82 2.33", "In 1.47 2.43 1.30", "Se 1.65 -1.96 2.34", "In -1.91 2.72 1.35", "In -0.17 -0.89 -1.38", "Se 3.65 1.47 2.57", "Se -4.03 1.55 2.57", "Se 1.72 4.83 2.62", "In 3.83 -0.80 1.27", "In -4.14 -0.72 1.27", "In -2.12 -4.32 1.28", "In 1.77 2.61 -1.48", "In 1.79 -4.41 1.24", "Se -2.24 5.04 2.68"], "next_states_found": [{"higher_by_eV": {"HSE06": 0.01}, "net_spin_μB": 1, "structure": "One Si lies 0.10 Å sideways from a site of In, with 1 O at 1.61 Å, 2 Se at 2.36 Å and 1 In at 2.64 Å. One O lies 0.87 Å inwards and 0.69 Å sideways from a site of Se, with 1 Si at 1.61 Å and 2 In at 2.41 and 2.44 Å. Around a taken site of In, Se–Se has closed from 4.04 to 3.54 Å. Around a taken site of Se, In–In has closed from 4.04 to 3.27 Å. The two sites are 2.64 Å apart. The Si and the O are 1.60 Å apart."}]}, {"charge": -1, "method": "HSE06", "net_spin_μB": 0, "structure": "One Si lies 0.07 Å inwards and 0.21 Å sideways from a site of In, with 1 O at 1.58 Å, 2 Se at 2.35 and 2.38 Å and 1 In at 2.64 Å. One O lies 0.89 Å inwards and 1.03 Å sideways from a site of Se, with 1 Si at 1.58 Å and 1 In at 2.24 Å. From it, that site's other neighbours are 1 In at 2.96 Å. The two sites are 2.64 Å apart. Of the host's atoms, these have drawn together: In–In from 4.04 to 2.90 Å. The sheet bends by 0.1 Å across the cell. The Si and the O are 1.57 Å apart.", "Bader_charges_e": ["Si +1.87", "O -1.57"], "one_electron_levels_in_the_gap_eV": {"HSE06": ["0.10: filled, 66% on Se, 34% on In", "0.23: filled, 62% on Se, 36% on In", "1.14: filled, 58% on In, 37% on Se"], "r²SCAN+rVV10 with spin–orbit coupling": ["0.11 (×2): filled", "0.23 (×2): filled", "1.13 (×2): filled"]}, "charge_correction_eV": 0.67, "nearest_atoms": ["Si 0.00 -1.32 1.27", "O 0.16 0.17 1.74", "In 1.19 2.14 1.50", "Se -1.87 -2.30 2.36", "In -1.70 2.46 1.54", "Se 1.72 -2.47 2.38", "In -0.13 -1.29 -1.37", "Se 3.57 1.15 2.63", "Se -3.91 1.21 2.63", "In 3.80 -1.11 1.33", "In -4.03 -1.05 1.30", "In 1.85 -4.84 1.21", "In -2.09 -4.73 1.26", "Se 1.81 4.66 2.73", "In 1.81 2.28 -1.26"]}], "lowest_neutral_shapes_of_the_search": [{"method": "r²SCAN+rVV10, roughly, in the small cell", "above_the_lowest_eV": 0.0, "net_spin_μB": 1, "structure": "One Si lies 0.18 Å sideways from a site of In, with 1 O at 1.62 Å, 2 Se at 2.35 and 2.38 Å and 1 In at 2.63 Å. One O lies 0.82 Å inwards and 0.66 Å sideways from a site of Se, with 1 Si at 1.62 Å and 1 In at 2.27 Å. From it, that site's other neighbours are 1 In at 2.62 Å. Around a taken site of Se, In–In has closed from 4.01 to 3.32 Å. The two sites are 2.64 Å apart. The Si and the O are 1.61 Å apart."}, {"method": "r²SCAN+rVV10, roughly, in the small cell", "above_the_lowest_eV": 1.63, "net_spin_μB": 1, "structure": "One Si lies 0.35 Å inwards and 0.90 Å sideways from a site of In, with 2 Se at 2.31 Å and 1 In at 2.60 Å. One O lies 0.63 Å inwards and 0.31 Å sideways from a site of Se, with 2 In at 2.02 Å. The two sites are 2.64 Å apart. The Si and the O are 3.67 Å apart."}, {"method": "r²SCAN+rVV10, roughly, in the small cell", "above_the_lowest_eV": 1.73, "net_spin_μB": 1, "structure": "One Se lies 1.30 Å inwards and 0.76 Å sideways from a site of Se, with 3 In at 2.70, 2.75 and 2.85 Å. One Si lies 0.51 Å beyond the sheet's outer plane of atoms, with 1 O at 1.59 Å and 1 Se at 2.58 Å. One O lies 0.23 Å inwards and 0.81 Å sideways from a site of Se, with 1 Si at 1.59 Å and 1 In at 2.11 Å. From it, that site's other neighbours are 1 In at 3.14 Å. A site of In is empty, and around it In–Se is 4.64 Å, against 4.67 Å in the perfect sheet. The Si and the O are 1.59 Å apart."}], "run_times": ["r²SCAN+rVV10 single point in our DFT code (36 atoms): 12 s on 4 vCPUs (AMD EPYC).", "r²SCAN+rVV10 rough relaxations of the search, up to eight in turn, in our DFT code, 15 runs (36 atoms): 106 to 1,583 s each on 4 vCPUs (AMD EPYC 9755).", "relaxations with a learned potential, and not DFT (36 atoms): 5 s on one shared H100.", "r²SCAN+rVV10 single point in our DFT code, 4 runs (144 atoms): 93 to 283 s each on 16 vCPUs (AMD EPYC, AMD EPYC 9755).", "r²SCAN+rVV10 relaxation in our DFT code, in which at least one calculation stopped for want of memory, 7 runs (144 atoms): 205 to 855 s each on 16 vCPUs (AMD EPYC 9755).", "r²SCAN+rVV10 relaxation in our DFT code, 7 runs (144 atoms): 22 to 39 s each on one H100.", "r²SCAN+rVV10 relaxation in our DFT code, 2 runs (144 atoms): 439 to 529 s each on 16 vCPUs (AMD EPYC 9755).", "HSE06 single point in our DFT code (144 atoms): 19 s on one H100.", "HSE06 relaxation in our DFT code, 8 runs (144 atoms): 23 to 52 s each on one H100.", "HSE06 search for a lower electronic state in our DFT code, 4 runs (144 atoms): 69 to 97 s each on one H100.", "r²SCAN+rVV10 search for a lower electronic state in our DFT code, in which at least one calculation stopped for want of memory, 3 runs (144 atoms): 281 to 477 s each on 16 vCPUs (AMD EPYC 9755).", "r²SCAN+rVV10 search for a lower electronic state in our DFT code, 3 runs (144 atoms): 19 to 23 s each on one H100.", "screened hybrid single point in our DFT code (144 atoms): 60 s on one H200.", "screened hybrid single point with a search for a lower electronic state in our DFT code, 3 runs (144 atoms): 95 to 212 s each on one H100.", "rev-vdW-DF2 single point in our DFT code (144 atoms): 96 s on 16 vCPUs (AMD EPYC).", "rev-vdW-DF2 relaxation with a search for a lower electronic state in our DFT code, 3 runs (144 atoms): 458 to 1,701 s each on 16 vCPUs (AMD EPYC 9755).", "r²SCAN+rVV10 spin–orbit single point in our DFT code (144 atoms): 19 s on one H200.", "r²SCAN+rVV10 spin–orbit single point with a search for a lower electronic state in our DFT code, 3 runs (144 atoms): 24 to 67 s each on one H100.", "r²SCAN+rVV10 single point in our DFT code, in which at least one calculation stopped for want of memory (144 atoms): 278 s on 16 vCPUs (AMD EPYC 9755).", "r²SCAN+rVV10 single point in our DFT code (144 atoms): 14 s on one H100."]}